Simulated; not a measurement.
{"formula": "SnVCl6", "space_group": "P-31c", "property": "refractive index and optical absorption", "method": {"name": "r²SCAN+U+rVV10 by independent particles, moved to HSE06's gap, without excitons, local fields, phonons or spin–orbit coupling", "program": "dft", "known_error": "We have no test on magnets, and in our tests on 54 other crystals with direct gaps over 1.2 eV, it missed the refractive index measured below the gap by 3% on average."}, "notes": ["In a magnet one shift for all transitions is crude, and those within an ion's own shell, which colour many such crystals, are missing. Its magnetic order, with its orbitals, has less symmetry than the given structure, and so adds to any difference between polarisations. Domains, or warmth, would average that part out. Local fields would lower the index and the absorption most for light polarised perpendicular to its layers. In our tests on four layered semiconductors, that index less the one within the layers was 0.2 to 0.6 too high, so a large birefringence may be half the real one, and a small one many times too small or of the wrong sign.", "HSE06 can hold up moments and open a false gap in a compound that is really a metal, as many with one d electron or a mixed valence are.", "The onsets share the error of HSE06's gap. In our tests on 44 magnetic insulators of 3d metals, HSE06 missed the measured gap, mostly an edge of absorption, by 0.7 eV on average, and was usually too wide.", "The remaining notes are on the crystal's structure and ground state.", "In our tests on five chlorides and bromides, the gap in r²SCAN with a U was up to 1.5 eV too narrow.", "r²SCAN+U+rVV10 can choose the wrong magnetic order, or give one to a crystal that really has none."], "caution": "Some of these results are doubtful; see the notes after them.", "structure": {"cell": {"a": 6.274, "c": 11.708}, "sites": [["Sn", "2a", 0, 0, 0.25], ["V", "2c", "1/3", "2/3", 0.25], ["Cl", "12i", 0.0177, 0.3333, 0.1312]], "relaxed_in": "r²SCAN+U+rVV10 (U = 1 eV on V)", "starting_structure": "a guess, made by putting other elements into another crystal's structure, and relaxing or resizing it with learned potentials"}, "values": {"refractive_index_at_long_wavelengths": 1.98, "electronic_permittivity": 3.9, "refractive_index_at_589_nm": 2.46, "refractive_index_at_589_nm_by_polarisation": {"across c": 2.7, "along c": 1.9}, "birefringence_at_long_wavelengths": 0.188, "birefringence_at_589_nm": 0.817, "abbe_number": null, "onset_of_direct_absorption_at_1_per_μm_eV": 2.08, "onset_above_band_gap_eV": 0.15, "onset_of_direct_absorption_at_10_per_μm_eV": 2.22, "direct_absorption_at_589_nm_per_μm": 1.5, "efficiency_of_an_ideal_solar_cell_0.5_μm_thick_by_direct_absorption_percent": 14.7}, "ground_state": {"method": "r²SCAN+U+rVV10", "program": "dft", "energy_above_hull_meV_per_atom": 0, "magnetic_order": "antiferromagnetic"}, "notes_on_the_results": {"notes": ["Every transition is moved up by 0.69 eV, which makes the least direct gap 1.96 eV, as in HSE06. The band gap in HSE06 is 1.92 eV, and without phonons nothing is absorbed between the two.", "The transition across r²SCAN+U+rVV10's least direct gap is weak: its Kane energy 2|p|²/m is 0.01 eV, as a mean over polarisations (0.02 across c and 0.00 along c). That is summed over the 2 transitions within about 0.03 eV of the lowest. The first transition at that point whose mean Kane energy is 1 eV or more lies 2.27 eV higher.", "Some polarisation reaches 1 per μm at 2.04 eV, but from 2.82 to 4.08 eV none does, and only at 4.23 eV do they all. By axis, it is first reached at 2.06 eV across c and 4.09 eV along c. In between, the strongest absorption falls back to 0.00 per μm, at 3.03 eV.", "Up to 9 eV, the mean ε₂, smoothed by 0.1 eV, has peaks of 3.9 at 2.4 eV, 1.5 at 5.1 eV, 1.8 at 6.6 eV and 6.1 at 7.6 eV.", "Light of 589 nm lies above the direct gap, so the index there is the real part of a complex one, which we haven't tested and which can change fast with the wavelength. The mean index doesn't rise from 656 nm to 486, where it is 2.20 and 1.29, so it has no Abbe number.", "Sunlight (AM1.5G) offers 16.4 mA/cm² above the band gap of 1.92 eV, of which a film 500 nm thick on a mirror, with no reflection at its front, absorbs 9.9. With only the radiative loss of a perfect absorber with that gap, a film's efficiency would be 14.7%.", "The order of its spins splits polarisations that the given structure makes alike, so the spread of the onsets is unsure, and the birefringence may owe something to that order.", "A weaker band lies below the main absorption, and the onset at 1 per μm may be either's.", "The remaining notes are on the crystal's structure and ground state.", "A non-collinear magnetic order, of which none was calculated, is likely to be lower."]}, "run_times": {"this_property": ["HSE06 single point with band energies (32 atoms, 8 k-points, bands at 5 k-points, spin-polarised): 1.7 min on 32 vCPUs (Intel Xeon).", "r²SCAN+U+rVV10 single point with independent-particle optics (32 atoms, 72 k-points, 303 bands, k·p interpolation between the k-points, spin-polarised): 3.4 min on 16 vCPUs (Intel Xeon).", "r²SCAN+U+rVV10 single point with independent-particle optics (32 atoms, 72 k-points, 1 k-point for the optics, 68 empty bands, spin-polarised): 63 s on 16 vCPUs (AMD EPYC).", "Together these used 2.1 vCPU-hours."]}}